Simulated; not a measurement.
{"formula": "BaNiN", "space_group": "P4/mmm", "property": "optical response and colour of a metal", "method": {"name": "r²SCAN", "program": "dft", "known_error": "In our tests on 21 metals, its reflectance near 633 nm missed the measured one by 4 percentage points in the median, but by 19 to 28 in copper, TiN and AuAl₂, and in an earlier test by 38 in VN."}, "notes": ["The spectrum is that of independent particles, without local fields or spin–orbit coupling. The free electrons' damping isn't calculated, but taken as 0.1 eV. The transitions between bands are smeared by 0.1 eV, and their lifetimes, which would smooth peaks and dips, are left out.", "The lowest plasmon is taken as the first energy at which ε₁ rises through zero with an ε₂ under 2, or under 5 if that zero is sharp. The strongest peak of energy loss can lie far higher. Over 8 eV ε₁ often grazes zero, so the plasmon can be many eV wide, and another zero could have counted. Its energy hasn't been tested against measurement."], "structure": {"cell": {"a": 4.095, "c": 3.486}, "sites": [["Ba", "1a", 0, 0, 0], ["Ni", "1d", 0.5, 0.5, 0.5], ["N", "1c", 0.5, 0.5, 0]], "relaxed_in": "r²SCAN", "starting_structure": "a calculated one from the Alexandria database"}, "values": {"unscreened_plasma_energy_of_free_electrons_eV": 4.24, "least_unscreened_plasma_energy_over_polarisations_eV": 2.27, "polarisation_of_plasmon_and_onset": "along c", "lowest_plasmon_eV": 9.04, "interband_onset_eV": null, "reflectance_percent": {"450 nm": 34, "550 nm": 40, "633 nm": 41, "650 nm": 41}, "permittivity_at_633_nm": {"ε1": -0.69, "ε2": 4.5}, "interband_ε2": {"0.5 eV": 4.4, "0.75 eV": 3.8, "1 eV": 5.2, "1.25 eV": 7.1, "1.5 eV": 7.2, "2 eV": 4.0, "3 eV": 5.0, "5 eV": 3.5}, "plasmonic_quality_−ε1/ε2_at_633_nm": 0.15, "colour_CIELAB": {"L*": 69, "a*": -2, "b*": 6, "C*": 7}, "sunlight_absorbed_by_an_opaque_piece_percent": 58, "daylight_through_a_10_nm_film_percent": 56, "width_of_hyperbolic_range_eV": 0.71, "absorption_of_a_small_sphere_in_water_um2_per_um3": {"400 to 700 nm": 27, "700 to 1350 nm": 6.9}, "mean_interband_ε2_from_800_to_2500_nm": 5.6}, "ground_state": {"method": "r²SCAN", "program": "dft", "energy_above_hull_meV_per_atom": null, "magnetic_order": "none"}, "notes_on_the_results": {"notes": ["A reflectance is a flat surface's at normal incidence, and the colour is that of its mirror reflection in daylight. They and ε are means over polarisations. The film is free-standing, and the sunlight is AM1.5G. The sphere is far smaller than the wavelength, and a value for a range is a mean over photon energy.", "The crystal is so anisotropic that the film is calculated from the whole tensor of ε, and not from its mean. The film's value is the daylight that passes through flat grains which are much wider than the wavelength, averaged over all their orientations, for unpolarised light that falls face on. A single crystal 10 nm thick would pass 48 to 64%, depending on its orientation. A film whose grains are far smaller than its thickness would pass 56%, by Bruggeman's effective medium. We haven't tested either model of the grains against a measured film, and grains of a size between them can give a value outside both.", "The free electrons' plasma energy is 4.24 eV (2.3 across c and 6.6 along c). The plasmon is given for light polarised along c, where the crystal conducts best. That polarisation's ε₁ first rises through zero at 3.36 eV, but with an ε₂ of 2.2 that is too damped to count as a plasmon. With such a loss a zero counts only if its width is under a fifth of its energy, and this one's width is 0.75 eV. The lowest zero that is sharp, or has little loss, is the plasmon at 9.04 eV.", "Up to 8 eV, the mean ε₂ of the transitions between bands has local peaks of 7.2 at 1.4 eV, 5.6 at 3.8 eV and 4.1 at 7.0 eV. For light polarised along c, the ε₂ of the transitions between bands is already over 1 at 0.3 eV, the lowest energy that is looked at, so no onset is given. But it falls under 1 higher up. Counting only energies below 5 eV, it stays there longest from 0.47 eV, and that stretch ends at 0.70 eV. A clear window, in which it stays under 1 just above the plasmon, is looked for only where the plasmon lies under 5 eV.", "At 633 nm, by axis, ε is 4.4 + 4.1i across c and −11 + 5.1i along c. Depending on the polarisation, it reflects 21% across c and 79% along c, a contrast of 58 points.", "Between 0.5 and 5 eV, a small sphere of it in water absorbs with its most prominent peak at 2.59 eV, where its cross-section for each volume is 41 μm² per μm³ and ε is −3.3 + 2.8i for the polarisation that absorbs most. The sphere's plasmon needs ε₁ near −3.5 and a small ε₂.", "From 1.93 eV to 2.64 eV the crystal is hyperbolic: ε₁ is negative for one polarisation and positive for another, and in both larger in size than ε₂. The loss matters least at 2.20 eV, where ε is 5.7 + 3.7i across c and −7.3 + 3.6i along c. Its lower end is set by the positive ε₁, and just beyond it ε is 4.3 + 4.4i across c. Its upper end is set by the negative ε₁, and just beyond it ε is −2.8 + 2.9i along c."]}, "run_times": {"this_property": ["r²SCAN single point with independent-particle optics (3 atoms, 1,008 k-points, 252-point k-mesh for the optics, 45 bands, k·p interpolation between the k-points): 23 s on 4 vCPUs (Intel Xeon)."]}}